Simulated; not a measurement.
{"fragment": "HI", "formula": "HI", "covered_by": "cymene*, 1 in the cell, or 0.6 a nm²", "abbreviations": {"cymene": "p-cymene, C10H14"}, "face": "Ru(0001)", "about": "Part of a network of reactions for the thermal atomic layer deposition of Ru on itself. The slab was cut from the crystal at rev-vdW-DF2's lattice (a = 2.711, c = 4.276 Å), and is 6.4 Å thick, with its lowest 50% of atoms held. In rev-vdW-DF2's tests of this slab with Cl, CO and an adatom, a finer k-mesh than the energies' moved an energy of adsorption by up to 0.01 eV (0.5%), a wider cell (where the site was the same) by 0.01 eV (0.6%), and more held layers by 0.07 eV (3.3%), where the percentages are of those energies' mean size.", "method": "Plane-wave PAW DFT in our DFT code. rev-vdW-DF2 made the structures and vibrations, from starts that learned potentials proposed, and r²SCAN+rVV10, optB88-vdW and RPBE are single points on those structures. optB88-vdW is close kin to rev-vdW-DF2, so their agreement shows little. RPBE has no dispersion, so it binds large fragments too weakly, to the slab and to each other. A star marks what is adsorbed. Energies are electronic, with no zero-point energy unless they say so. PET-MAD ran with D3 dispersion. The slab is Ru100, with its lowest 50 atoms held, in a cell of 1.59 nm² by 25 Å, with a dipole correction. Its k-mesh is 2×2 shifted for structures and 3×3 shifted for energies, which are extrapolated from a Gaussian smearing of 0.2 eV. Each energy had a search for lower electronic states. rev-vdW-DF2's also tested for a magnet, and the other methods have spin only where it found one. In a bond or a structure the slab's atoms are marked (s) and the layer's (l), and z is from the slab's highest atom under the layer alone. Atoms count as bonded within 1.22 times the sum of their covalent radii plus 0.1 Å, and hollows of different stacking aren't told apart. Wavenumbers are with the slab held still, so by the reduced mass the stretch of a bond to one of its atoms is too low, by up to about half where that atom is much the lighter. The layer is held still too, so the stretch of a heavy atom's bond to one of its light atoms can be several times too low. The layer's copies are spectators, and whatever the equation names is added to them. Every structure has that same count, which stay whole on the slab but are arranged anew, and its energy is taken against the layer alone, as its own search arranged it, which needn't be the lowest way. What is added can squeeze the spectators into the rest of a small cell, which can cost more than on a wide face at this coverage. Only a metal atom that is added, bare or in a complex, may bond to spectators, and not if one of its ligands is their like. Any other bond to one counts as another species, and so as another step. Whether such a layer would form, or last at a process's temperature, isn't tested here.", "the_layer_alone_in_rev-vdW-DF2": {"copies_by_their_bonds": {"C to 1 Ru (×5); H to 1 Ru": 1}}, "known_errors": ["Against 9 binding energies of H, O and small molecules on Ru, Rh and Ir, derived from measurements, the mean absolute error was 0.33 eV (29% of the mean size) in rev-vdW-DF2, 0.49 (43%) in r²SCAN+rVV10, 0.33 (29%) in optB88-vdW and 0.29 (25%) in RPBE. In rev-vdW-DF2, all of them were too strong. RPBE's error is mostly that of NH₃ and two alkanes, which it binds too weakly or not at all. In rev-vdW-DF2, 7 differences between them of over 0.2 eV (0.61 on average) were 25% off, and 100% had the right sign. So rev-vdW-DF2 missed our pass mark (0.2 eV and 25%, with differences under 50% off and 85% right in sign). Trends between faces are barely tested. No measured case had a halogen, a precursor or a large ligand, or was on Mo or a compound.", "That check is of clean faces. Among spectators only two values were checked, water's binding among O on Ru and CO's barrier to burning among O on Rh (with 0.44 of a layer, against the measured 0.5), and the mean absolute error was 0.18 eV (20% of the mean size) in rev-vdW-DF2, 0.33 (37%) in r²SCAN+rVV10, 0.18 (21%) in optB88-vdW and 0.27 (30%) in RPBE. These are too few for a pass.", "A lower arrangement may exist. A fragment that is no step's reactant has seldom had such a start.", "Of 161 random states and tops on covered faces, a search twice as long from another seed found one lower by over 0.1 eV for 29 (18%), by 1.12 eV at most, and only a higher one for 25. It found one for 1 of the 2 that had none.", "In 14 random cases with no spin in the narrower cells, VASP's r²SCAN+rVV10 gave the saddles' heights over their two ends within 0.008 eV of this program's on average (1.0% of their mean size), and 0.04 eV at worst."], "search": "The learned potential PET-MAD relaxed 69 starts, and then 32 changes to the lowest. Some were set aside, as it broke up (27 starts). Another learned potential relaxed the lowest again. DFT relaxed 4 of the proposed structures.", "reaction": "HI(g) → HI*", "its_energy_eV": {"covered": {"rev-vdW-DF2": -0.83, "r²SCAN+rVV10": -0.97, "optB88-vdW": -0.78, "RPBE": -0.09, "range": "0.88 eV, 132% of their mean size (0.19 eV without RPBE)", "signs": "agree"}}, "in_rev-vdW-DF2": {"bonded": "I to 2 Ru", "bonds_to_the_slab_Å": {"I1–Ru(s)": [2.69, 2.71]}, "own_bonds_Å": {"I1–H2": 1.73}, "bader_charge_e": 0.07, "bader_charges_e": {"I1": 0.18, "H2": -0.1}, "work_function_eV": {"the_layer_alone": 4.25, "with_it": 3.99}, "wavenumbers_cm-1": "19 63 103 263 341 1555", "to_the_nearest_spectators_Å": ["I1–H(l) 3.93"], "structure_Å": "I1 0.00 0.00 2.28; H2 1.41 0.82 2.86; Ru(s) 0.77 -1.17 -0.03; Ru(s) -0.61 1.22 -0.04; H(l) -3.47 1.80 2.62"}, "notes": ["So that value says nothing of the layer's effect, and isn't given."], "doubts": ["Some of these results are doubtful; see the notes after them."], "notes_on_the_results": {"doubts": ["In rev-vdW-DF2 1 of 4 starts of HI* didn't stay as they were. The lowest of those became H* + I*, 2.23 eV below the given state, which may be short-lived."]}, "run_times": ["a search for a fragment's layers with the learned potential PET-MAD (244 atoms): 3,726 s on 16 vCPUs (AMD EPYC).", "anneals by molecular dynamics, and relaxations with a learned potential, and not DFT (124 atoms): 136 s on one shared H100.", "relaxations with a learned potential, and not DFT, 2 runs (124 to 126 atoms): 2 s each on one shared H100.", "rev-vdW-DF2 relaxation of a slab in our DFT code, 9 runs (124 to 126 atoms): 252 to 1,198 s each on 16 vCPUs (AMD EPYC).", "a run of our DFT code that needed more memory, 3 runs (124 to 126 atoms): 492 to 637 s each on 16 vCPUs (AMD EPYC, Intel Xeon).", "rev-vdW-DF2 single point on a slab in our DFT code, with a search for lower electronic states, 3 runs (124 to 126 atoms): 344 to 486 s each on 32 vCPUs (AMD EPYC).", "a search for a fragment's poses with the learned potential PET-MAD (102 atoms): 327 s on 16 vCPUs (Intel Xeon).", "a search for a fragment's poses among spectators with the learned potential PET-MAD (126 atoms): 613 s on 16 vCPUs (AMD EPYC).", "r²SCAN+rVV10 single point on a slab in our DFT code, with a search for lower electronic states, 2 runs (124 to 126 atoms): 345 to 672 s each on 16 vCPUs (AMD EPYC).", "optB88-vdW single point on a slab in our DFT code, with a search for lower electronic states, 2 runs (124 to 126 atoms): 95 to 137 s each on 16 vCPUs (AMD EPYC).", "RPBE single point on a slab in our DFT code, with a search for lower electronic states, 2 runs (124 to 126 atoms): 77 to 114 s each on 16 vCPUs (AMD EPYC).", "rev-vdW-DF2 single point on a slab in our DFT code, with a search for lower electronic states (124 atoms): 85 s on 16 vCPUs (AMD EPYC).", "rev-vdW-DF2 force constants of an adsorbate by finite differences in our DFT code (126 atoms): 659 s on 16 vCPUs (Intel Xeon)."]}